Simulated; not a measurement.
{"formula": "CoPTe", "space_group": "Pmn2_1", "property": "electric field gradients and quadrupole couplings", "method": {"name": "r²SCAN", "program": "dft", "known_error": "In our tests on 74 crystals, 83 quadrupole couplings of various elements lay typically 10% from the measured ones, and within 25% four times in five, though small ones can be far off."}, "notes": ["The gradients are for atoms at rest. Vzz is the tensor's principal value of largest size. A coupling is the size of eQVzz/h, for the isotope's tabulated quadrupole moment Q (Stone, IAEA, INDC(NDS)-0833, 2021).", "Spin–orbit coupling is left out, which can move the gradients at and beside Te. In our tests it moved some heavy elements' by next to nothing, and Bi's in Bi₂Se₃ by over half."], "caution": "Some of these results are doubtful; see the notes after them.", "values": {"sites": {"Co": {"Vzz_1e21_V_per_m2": -1.31, "asymmetry": 0.89, "Vzz_axis": "along a", "isotope": "59Co", "quadrupole_coupling_size_MHz": 13.4, "highest_NQR_line_MHz": 2.62}, "P": {"Vzz_1e21_V_per_m2": 8.4, "asymmetry": 0.09}, "Te": {"Vzz_1e21_V_per_m2": 21.4, "asymmetry": 0.76}}}, "structure": {"cell": {"a": 3.65, "b": 4.8, "c": 5.838}, "sites": [["Co", "2a", 0, 0.2837, 0], ["P", "2a", 0, 0.4691, 0.3599], ["Te", "2a", 0, 0.0434, 0.6203]], "relaxed_in": "r²SCAN", "starting_structure": "a guess, made by putting other elements into a known structure and scaling its cell"}, "ground_state": {"method": "r²SCAN", "program": "dft", "energy_above_hull_meV_per_atom": 103, "magnetic_order": "none"}, "notes_on_the_results": {"notes": ["By Löwdin's projections, Co's d orbitals hold 7.96 electrons, and dxy + dx²−y² − (dxz + dyz)/2 − dz² is 0.00, with z along the axis of Vzz. These counts move charge from anions to cations, so they compare only between sites with like neighbours, and to about 0.03 electron. A positive imbalance makes Vzz more positive, but uneven p orbitals, which aren't counted, often outweigh it.", "At P and Te, a coarser mesh of k-points may change the gradient by up to a quarter, or by 0.04 × 10²¹ V/m² where it is small.", "Where the asymmetry is near 1, Vzz's sign and axis say little.", "The remaining notes are on the crystal's structure and ground state.", "Another structure of this formula, one built by analogy with a form of CoPSe, in space group Pbca, lies 48 meV per atom below the crystal."]}, "run_times": {"this_property": ["r²SCAN single point with electric field gradients (6 atoms, 3,900 k-points): 28 s on 16 vCPUs (AMD EPYC).", "r²SCAN single point with electric field gradients (6 atoms, 1,820 k-points): 51 s on 4 vCPUs (AMD EPYC).", "r²SCAN single point (6 atoms, 840 k-points): 59 s on 4 vCPUs (AMD EPYC).", "Together these used 15 vCPU-minutes."]}}